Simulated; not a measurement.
{"material": "amorphous AlLuO₃ on GaSb", "family": "amorphous insulators on silicon, germanium and other cubic channels", "design": {"channel": "GaSb", "host": "Al", "guest": "Lu", "share": 0.5, "nitrogen": 0}, "what": "band alignment of amorphous AlLuO₃ and GaSb(001), as the mean of 10 stacks", "method": "A stack is periodic, with two abrupt interfaces on GaSb(001), and has no native oxide, interlayer, hydrogen or fixed charge. Both of the channel's faces end in Ga. The insulator has just enough extra anions to take the electrons of the faces' cut bonds. The insulator was melted and quenched between the faces by the learned potential PET-MAD, with every mass set to 25 u, under restraints that keep the channel whole, its back bonds free of anions, the anions apart and the film unpolarised. Then r²SCAN relaxed it for up to about eight steps at one k-point, with the channel's inner planes held, and lined up the two sides by the potentials at their atoms. The insulator's edges are medians over 6 cells of the glass alone, which PET-MAD quenched and r²SCAN relaxed. They are from PBE0 with 1/ε∞ of exact exchange, in one snapshot of PET-MAD's zero-point and 300 K vibrations. The channel's edges are HSE06's at r²SCAN's lattice, with the valence edge raised as spin–orbit coupling raises r²SCAN's. The code is our DFT code, but for the channel's lattice and spin–orbit shift and the glass's ε∞, which are VASP's. The optical permittivity is from r²SCAN in VASP.", "check_against_measurements": {"summary": "This method failed its check, against internal photoemission from one group on 12 channels and photoemission from seven groups on silicon. Between channels, a change in the insulator's conduction edge over the channel's valence edge was 0.68 eV off (root mean square), where 0.5 was allowed and predicting no change gives 0.70. A change of insulator was 0.69 eV off for electrons, against 0.64, and 0.87 for holes, against 0.92. Without silica, both were about twice as far off as predicting no change. Against internal photoemission, the conduction edges of insulators other than silica lay 0.5 eV too low on silicon, on average, and 0.5 eV too high on germanium. Barriers for holes were 0.7 eV too high on average, and Al₂O₃'s and HfO₂'s on silicon 0.9 to 2.3 eV too high. Nine of the alloy channels weren't compared, SiGe among them. The channel's gap, which the barrier for electrons subtracts, is unchecked, as are the density, the permittivity and the bonds.", "properties": {}}, "caveats": ["The potential feels no long-range field, and it sets where the ions near the interface end up, and so the interface's dipole. Melting eight pairs again in r²SCAN moved their mean barriers by up to 0.7 eV, and the standard errors leave that out.", "A stack has a gap if r²SCAN gives it over 0.3 eV at its one k-point. The others are averaged in, and the mean is unsound if they are the majority.", "By our own rule, a cell is partly crystallised if its cations' strongest Bragg peak is over half a perfect crystal's. Glassy ones have 0.15 to 0.4 of it, and some lie between.", "The hybrid's gaps of these glasses can miss those of real films by about 2 eV either way. Silica's is 9.9 eV against a measured 8.9 (Afanas'ev and Stesmans, 2000)."], "against_photoemission": "This very pair wasn't compared. In the check's Al₂O₃ on GaSb, the insulator's conduction edge over the channel's valence edge is within 0.1 eV of one group's measured value, and the barrier for holes is 1.14 eV above what follows from that group's gap of the insulator. This design may miss by another amount.", "percent_of_stacks_with_a_gap": 90.0, "channel_gap_ev": 0.516, "values": {"electron_barrier_ev": 2.304, "hole_barrier_ev": 3.576, "insulator_gap_ev": 6.397, "density_g_cm3": 6.543, "optical_permittivity": 3.216}, "standard_errors_of_sampling": {"electron_barrier_ev": 0.097, "hole_barrier_ev": 0.079, "insulator_gap_ev": 0.07, "density_g_cm3": 0.086, "optical_permittivity": 0.035}, "standard_deviation_between_stacks_ev": 0.239, "with_the_glass_edges_from": {"r2scan": {"electron_barrier_ev": 1.603, "hole_barrier_ev": 2.021}, "hse06": {"electron_barrier_ev": 1.861, "hole_barrier_ev": 2.896}, "dielectric_dependent_pbe0_at_rest": {"electron_barrier_ev": 2.389, "hole_barrier_ev": 3.682}}, "partly_crystallised_but_counted_with_the_rest": {"stacks": "0 of 10", "cells_of_the_glass": "0 of 6"}, "definitions": "The barrier for holes is the channel's valence edge less the insulator's, and that for electrons is the insulator's conduction edge less the channel's. By our own rule, the glass's valence edge passes over one filled level for every 20 anions, which in oxides usually puts it 0.2 to 0.7 eV under the highest, and with nitrogen can put it further. Its conduction edge passes over up to as many empty levels that are spread over fewer than ten atoms.", "run_times": ["r²SCAN and HSE06 on the channel's crystal in our DFT code (8 atoms): 64 s on 16 vCPUs (AMD EPYC).", "melt, quench and vibrations of the glass with PET-MAD, 6 runs (110 atoms): 2,992 to 3,443 s each on 4 vCPUs (AMD EPYC).", "r²SCAN relaxation of the glass in our DFT code, 6 runs (110 atoms): 153 to 963 s each on 16 vCPUs (AMD EPYC, Intel Xeon).", "levels of the glass in our DFT code, once with HSE06 and twice with dielectric-dependent PBE0, 6 runs (110 atoms): 305 to 1,086 s each on 16 vCPUs (AMD EPYC, Intel Xeon).", "melt and quench of the insulator on the channel with PET-MAD, 10 runs (265 atoms): 640 to 1,580 s each on 16 vCPUs (AMD EPYC, Intel Xeon).", "r²SCAN relaxation of the stack in our DFT code, 10 runs (265 atoms): 433 to 1,292 s each on 16 vCPUs (AMD EPYC, Intel Xeon)."]}